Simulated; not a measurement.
{"formula": "Mg6In2N", "space_group": "P4/mmm", "property": "plasma frequency and Fermi velocity", "method": {"name": "r²SCAN", "program": "The DFT code and BoltzTraP2 26.3.1", "known_error": "In our tests on 28 metals, its plasma frequencies missed the measured ones by 13% in the median and were mostly too high, most of all in the magnets Fe and FeSn, at 1.7 and 2.6 times the measured."}, "notes": ["BoltzTraP2 interpolated the bands from 288 irreducible k-points. The sums over the Fermi surface are at 300 K, without spin–orbit coupling. The plasma frequency is Drude's, unscreened. All electrons are taken to have one mean free path λ, which isn't calculated. Correlations that make electrons heavier are left out."], "structure": {"cell": {"a": 4.415, "c": 8.783}, "sites": [["Mg", "2e", 0, 0.5, 0.5], ["Mg", "2f", 0, 0.5, 0], ["Mg", "2g", 0, 0, 0.2402], ["In", "2h", 0.5, 0.5, 0.2637], ["N", "1a", 0, 0, 0]], "relaxed_in": "r²SCAN", "starting_structure": "a calculated one, made by putting other elements into a structure from the Materials Project or the Crystallography Open Database and relaxing it with the learned potential PET-OMat"}, "values": {"plasma_frequency_eV": 5.1, "rms_fermi_velocity_1e5_m_per_s": 8.07, "resistivity_times_mean_free_path_1e-16_ohm_m2": 16.0, "lowest_plasma_frequency_eV": 4.78, "highest_plasma_frequency_eV": 5.25, "resistivity_times_mean_free_path_along_best_axis_1e-16_ohm_m2": 15.5, "resistivity_times_mean_free_path_along_worst_axis_1e-16_ohm_m2": 16.9}, "ground_state": {"method": "r²SCAN", "program": "dft", "energy_above_hull_meV_per_atom": 36, "magnetic_order": "none"}, "notes_on_the_results": {"notes": ["The plasma frequency is 5.25 eV in the ab plane and 4.78 along c, with a root mean square of 5.10. On their own k-mesh, these sums have 0.29 states per eV and atom at the Fermi level.", "The resistivity times λ is 15.5 × 10⁻¹⁶ Ω m² in the ab plane and 16.9 along c, with a harmonic mean of 16.0."]}, "run_times": {"this_property": ["r²SCAN single point with band energies (9 atoms, 294 k-points, bands at 56 k-points): 15 s on 4 vCPUs (AMD EPYC).", "r²SCAN single point with band energies, 4 runs (9 atoms, 294 k-points): from 8 s (bands at 126 k-points) to 14 s (bands at 320 k-points) on 16 vCPUs (AMD EPYC), summing to 41 s.", "BoltzTraP2, band interpolation and Boltzmann transport, 3 runs (9 atoms, 7 bands): from 11 s (56 irreducible k-points) to 16 s (288 irreducible k-points) on 4 vCPUs (Intel Xeon), summing to 39 s.", "Together these used 15 vCPU-minutes."]}}